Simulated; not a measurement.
{"formula": "Sr3Mo2N6", "space_group": "Imm2", "property": "piezoelectric response", "method": {"name": "r²SCAN, from the Berry phases and stresses of strained cells, the Born charges and the vibrations at Γ, at 0 K", "program": "dft", "known_error": "In our tests of r²SCAN on three crystals like wurtzite, d₃₃ was 2 to 20% from the measured one, and a soft crystal's coefficients, or those whose electrons' and atoms' parts largely cancel, can be much further off."}, "notes": ["The coefficients are the independent ones of one domain, in Voigt's notation, with x along a and y in the plane of a and b. e is for a held strain, and d for a free crystal. Both change sign in the inverted crystal.", "The remaining notes are on the crystal's structure and ground state.", "The gap in r²SCAN is typically 20 to 30% too narrow, by our tests."], "caution": "The crystal's structure or ground state is in some doubt; see the notes after the results.", "values": {"largest_longitudinal_e_C_per_m2": 1.82, "largest_longitudinal_d_pC_per_N": 214, "largest_shear_d_pC_per_N": 213, "size_of_hydrostatic_d_pC_per_N": 91.6, "largest_longitudinal_g_mV_m_per_N": 433, "largest_thickness_coupling_k2_percent": 34.4, "largest_shear_thickness_coupling_k2_percent": 43.2, "largest_clamped_film_e31f_C_per_m2": 3.45, "largest_harvesting_figure_GPa": 51.6, "e_C_per_m2": {"e15": 0.83, "e24": 0.29, "e31": 0.21, "e32": 0.12, "e33": 1.82}, "d_pC_per_N": {"d15": 12.1, "d24": 5.0, "d31": -65.3, "d32": -57.4, "d33": 214}, "elastic_constants_GPa": {"C11": 193, "C12": 59.8, "C13": 75.9, "C22": 186, "C23": 68.7, "C33": 50.0, "C44": 57.5, "C55": 68.8, "C66": 25.2}}, "structure": {"cell": {"a": 3.575, "b": 20.623, "c": 4.77}, "sites": [["Sr", "2a", 0, 0, 0], ["Sr", "4d", 0, 0.1836, 0.0738], ["Mo", "4d", 0, 0.3939, 0.0537], ["N", "4d", 0, 0.0765, 0.439], ["N", "4d", 0, 0.3074, 0.9941], ["N", "4d", 0, 0.4054, 0.4257]], "relaxed_in": "r²SCAN", "starting_structure": "a guess, made by putting other elements into another crystal's structure, and relaxing or resizing it with learned potentials"}, "ground_state": {"method": "r²SCAN", "program": "dft", "energy_above_hull_meV_per_atom": 0, "magnetic_order": "none"}, "notes_on_the_results": {"notes": ["The longitudinal e is largest in size along c, at +1.82 C/m². Of that, −0.60 comes from the electrons with the atoms held, and +2.42 from the atoms' shifts.", "A plate's most nearly longitudinal thickness vibration has a coupling k² of up to 34.4%, with the plate's normal along c. Along it, the static permittivity with the cell held is 14.2, and the stiffness against stretching is 50 GPa. A shear thickness vibration's k² is up to 43.2%, with the normal along (x, y, z) = (0.40, 0.40, 0.83). Its motion is along (x, y, z) = (−0.48, −0.44, 0.76), with an e of 0.87 C/m² in size and a stiffness at zero field of 7.3 GPa. The static permittivity along that normal is 15.2.", "In a film that its substrate holds in the plane, the transverse coefficient e₃₁,f, which is the charge on its faces for a stretch in the plane, is up to 3.45 C/m² in size, with the film's normal along (x, y, z) = (0.48, 0.00, 0.88). With that normal, e₃₁,f is −3.45 C/m² for a stretch along (x, y, z) = (0.00, 1.00, 0.00), against −1.19 for one across that. Of the −3.45, +1.80 comes from the electrons with the atoms held, and −5.25 from the atoms' shifts. The harvesting figure e₃₁,f²/ε is up to 51.6 GPa, with the normal along (x, y, z) = (0.00, 0.44, 0.90), where e₃₁,f is 3.35 C/m² in size and the film's relative permittivity is 24.6.", "In size, the largest longitudinal d is 214 pC/N, along c. The largest voltage coefficient g of a plate with electrodes on its faces, which is d over the free crystal's permittivity, both along its normal, is 433 mV m/N, along c. The largest shear coefficient of any cut is 213 pC/N in size, with the field along (x, y, z) = (0.58, 0.00, 0.81), and the shear in a plane that contains the field. The hydrostatic coefficient, which is the polarisation that an equal pressure on all sides gives, is 91.6 pC/N in size. For a field along the polar axis, in whichever sense gives the larger result, the least of the three principal strain coefficients is −65.3 pC/N.", "The remaining notes are on the crystal's structure and ground state.", "The crystal's relaxation moved far from the starting structure.", "The crystal's relaxation began in space group C2 with 11 atoms in the primitive cell, and ended within 0.03 Å of the higher symmetry of space group Imm2."]}, "run_times": {"this_property": ["r²SCAN DFPT Γ-point phonons, permittivity and Born charges with their ground state (11 atoms, 80 k-points, further k-points of its own for the field's response): 32 s on 16 vCPUs (AMD EPYC).", "r²SCAN single point with Berry-phase polarisation, 7 runs (11 atoms, 9×9×9 k-mesh): 14 to 27 s each on 16 vCPUs (AMD EPYC), summing to 2.4 min.", "Together these used 47 vCPU-minutes."]}}